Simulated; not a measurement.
{"formula": "MgMnRh4Al2", "space_group": "P4/mmm", "property": "electric field gradients and quadrupole couplings", "method": {"name": "r²SCAN", "program": "dft", "known_error": "In our tests on 74 crystals, none a known magnet or with a U, 83 quadrupole couplings lay typically 10% from the measured ones, but small ones can be far off, and in four salts with nearly degenerate d orbitals Fe's Mössbauer splittings were mostly 1.6 to 3 times too large."}, "notes": ["The gradients are for atoms at rest. Vzz is the tensor's principal value of largest size. A coupling is the size of eQVzz/h, for the isotope's tabulated quadrupole moment Q (Stone, IAEA, INDC(NDS)-0833, 2021). A site's number counts its element's sites in the structure's order.", "The remaining notes are on the crystal's structure and ground state.", "r²SCAN can give a metal moments that are too large, or that the real one lacks, and can choose the wrong order."], "caution": "Some of these results are doubtful; see the notes after them.", "structure": {"cell": {"a": 4.258, "c": 6.024}, "sites": [["Mg", "1a", 0, 0, 0], ["Mn", "1d", 0.5, 0.5, 0.5], ["Rh", "4i", 0, 0.5, 0.2535], ["Al", "1b", 0, 0, 0.5], ["Al", "1c", 0.5, 0.5, 0]], "relaxed_in": "r²SCAN", "starting_structure": "a calculated one from the Open Quantum Materials Database"}, "values": {"sites": {"Mg": {"Vzz_1e21_V_per_m2": -0.04}, "Mn": {"Vzz_1e21_V_per_m2": null}, "Rh": {"Vzz_1e21_V_per_m2": null}, "Al1": {"Vzz_1e21_V_per_m2": -0.09, "asymmetry": 0.72, "Vzz_axis": "along c", "isotope": "27Al", "quadrupole_coupling_size_MHz": 0.317, "highest_NQR_line_MHz": 0.088}, "Al2": {"Vzz_1e21_V_per_m2": 0.09, "asymmetry": 0.81, "Vzz_axis": "along c", "isotope": "27Al", "quadrupole_coupling_size_MHz": 0.33, "highest_NQR_line_MHz": 0.09}}}, "ground_state": {"method": "r²SCAN", "program": "dft", "energy_above_hull_meV_per_atom": 0, "magnetic_order": "antiferromagnetic"}, "notes_on_the_results": {"notes": ["In 10²¹ V/m², Vzz comes out as −0.17 (asymmetry 0.22) at Mn and −0.23 (asymmetry 0.50) at Rh. That isn't given as a value, since it changes much with the k-points.", "At Al2, a coarser mesh of k-points changes the gradient by 14%.", "By Löwdin's projections, Al1's p orbital along the axis of Vzz holds 0.82 electrons, and the two across it 0.79 each on average; Al2's p orbital along the axis of Vzz holds 0.81 electrons, and the two across it 0.83 each on average. These counts move charge from anions to cations, so they compare only between sites with like neighbours, and to about 0.03 electron. In our tests an imbalance of under 0.2 electron followed the gradient poorly.", "At Mg, a coarser mesh of k-points may change the gradient by up to a quarter, or by 0.04 × 10²¹ V/m² where it is small.", "At Mg the asymmetry comes out as 0.74, and 25Mg's coupling and highest NQR line as 0.185 and 0.051 MHz. Only Vzz is given as a value, and it shows only that the gradient is near zero, since in a metal so small a one may be mostly the k-mesh's noise.", "The gradients are those of the magnetic state, whose order, uneven filling of the orbitals or slight distortion can give a site a gradient or an asymmetry that the structure's symmetry forbids. Where it makes a site's atoms differ, the largest is given. Vzz runs from −0.23 to +0.22 at Rh. An NQR line leaves out the hyperfine field of that order, which would split it.", "Where the asymmetry is near 1, Vzz's sign and axis say little."]}, "run_times": {"this_property": ["r²SCAN single point with electric field gradients, 2 runs (16 atoms, spin-polarised): 22 s (384 k-points) and 36 s (864 k-points) on 16 vCPUs (AMD EPYC).", "r²SCAN single point (16 atoms, 384 k-points, spin-polarised): 31 s on 16 vCPUs (AMD EPYC).", "Together these used 24 vCPU-minutes."]}}